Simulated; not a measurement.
{"formula": "C10H24CuN4O14", "space_group": "P-1", "property": "refractive index and optical absorption", "method": {"name": "r²SCAN+rVV10 by independent particles, moved to HSE06's gap, without excitons, local fields, phonons or spin–orbit coupling", "program": "dft", "known_error": "We have no test on magnets, and in our tests on 54 other crystals with direct gaps over 1.2 eV, it missed the refractive index measured below the gap by 3% on average."}, "notes": ["The onsets share the error of HSE06's gap. In our tests on nine magnetic oxides of copper, HSE06's gap was always wider than the measured one, by 1.4 eV on average.", "Coordinates of k are in the reciprocal axes of the conventional cell.", "The remaining notes are on the crystal's structure and ground state.", "r²SCAN binds monovalent Cu in oxides too weakly against divalent Cu and the metal, by about 0.1 eV for each Cu atom in our test against measurement. So it makes Cu₂O unstable against CuO and Cu, though the real one is stable.", "Without a U, the gap in r²SCAN+rVV10 of a compound with moments on an open d shell can be several times too narrow.", "r²SCAN+rVV10 can choose the wrong magnetic order, or give one to a crystal that really has none."], "caution": "Some of these results are doubtful; see the notes after them.", "values": {"refractive_index_at_long_wavelengths": 1.55, "electronic_permittivity": 2.41, "refractive_index_at_589_nm": 1.56, "refractive_index_at_589_nm_by_polarisation": {"at 15° from a": 1.48, "at 23° from b": 1.58, "at 15° from c": 1.63}, "birefringence_at_long_wavelengths": 0.147, "birefringence_at_589_nm": 0.157, "abbe_number": 65, "onset_of_direct_absorption_at_1_per_μm_eV": 5.93, "onset_above_band_gap_eV": 1.4, "onset_of_direct_absorption_at_10_per_μm_eV": 6.16, "direct_absorption_at_589_nm_per_μm": 0, "efficiency_of_an_ideal_solar_cell_0.5_μm_thick_by_direct_absorption_percent": 0.0}, "structure": {"cell": {"a": 6.582, "b": 7.501, "c": 10.055, "alpha": 72.33, "beta": 85.34, "gamma": 69.85}, "sites": [["N", "2i", 0.0664, 0.2915, 0.3857], ["N", "2i", 0.4759, 0.3804, 0.3788], ["H", "2i", -0.0336, 0.4387, 0.3507], ["H", "2i", -0.0266, 0.2018, 0.3966], ["H", "2i", 0.1232, 0.2696, 0.4844], ["H", "2i", 0.1783, 0.3804, 0.9215], ["H", "2i", 0.1825, 0.2397, 0.1947], ["H", "2i", 0.2159, 0.5766, 0.9158], ["H", "2i", 0.2603, 0.5359, 0.2099], ["H", "2i", 0.3532, 0.0879, 0.3425], ["H", "2i", 0.3371, 0.8179, 0.2087], ["H", "2i", 0.398, 0.7443, 0.5772], ["H", "2i", 0.4891, 0.3489, 0.179], ["H", "2i", 0.5298, 0.2241, 0.9182], ["Cu", "1a", 0, 0, 0], ["C", "2i", 0.1337, 0.1909, 0.7529], ["C", "2i", 0.1399, 0.989, 0.7404], ["C", "2i", 0.248, 0.2391, 0.2908], ["C", "2i", 0.3695, 0.3854, 0.2566], ["C", "2i", 0.428, 0.5272, 0.4356], ["O", "2i", 0.0695, 0.2221, 0.8693], ["O", "2i", 0.1039, 0.8693, 0.8527], ["O", "2i", 0.1756, 0.9574, 0.6254], ["O", "2i", 0.1858, 0.3091, 0.6523], ["O", "2i", 0.2781, 0.433, 0.9504], ["O", "2i", 0.2856, 0.6924, 0.3946], ["O", "2i", 0.3547, 0.8788, 0.1102]], "relaxed_in": "r²SCAN+rVV10", "starting_structure": "a measured one from the Crystallography Open Database"}, "ground_state": {"method": "r²SCAN+rVV10", "program": "dft", "energy_above_hull_meV_per_atom": 117, "magnetic_order": "ferromagnetic", "kind_of_order_is_decided_in_this_method": false}, "notes_on_the_results": {"notes": ["Every transition is moved up by 2.90 eV, which makes the least direct gap 4.54 eV, as in HSE06. That is also its band gap, to within 0.02 eV.", "The transition across r²SCAN+rVV10's least direct gap, at the zone-boundary point k = (0, 0.5, 0.5), is forbidden or nearly so: its Kane energy 2|p|²/m is under 0.01 eV. The first transition at that point whose mean Kane energy is 1 eV or more lies 2.92 eV higher.", "Direct absorption that is under 1 per μm, but can still matter in a thick piece, begins at the least direct gap of 4.54 eV.", "Some polarisation reaches 1 per μm at 5.71 eV, and each has done so by 6.49 eV. But they don't all reach it at once until 6.90 eV.", "Up to 12 eV, the mean ε₂, smoothed by 0.1 eV, has 7 peaks, of which the lowest in energy and the most prominent are 0.83 at 6.3 eV, 1.4 at 7.4 eV, 1.5 at 8.8 eV and 2.6 at 11.2 eV.", "The shift exceeds the gap that it corrects, so the strength of the absorption near the edge is uncertain. Where that absorption is strong, the index is uncertain too, even at long wavelengths. In a magnet one shift for all transitions is crude, and those within an ion's own shell, which colour many such crystals, are missing. Local fields, which are strong in a molecule or a molecular ion, would lower the index most along its bonds, and can halve the birefringence, though they hardly changed a carbonate's.", "The remaining notes are on the crystal's structure and ground state.", "The crystal's relaxation moved far from the starting structure.", "Its volume ends 6% smaller than in the measured structure from which it began. The calculation leaves out thermal and zero-point expansion.", "The magnetic order is undecided, since the lowest states are too close to rank with confidence."]}, "run_times": {"this_property": ["HSE06 single point with band energies (53 atoms, 18 k-points, bands at 7 k-points, spin-polarised): 42 s on 16 vCPUs (AMD EPYC).", "r²SCAN+rVV10 single point with independent-particle optics (53 atoms, 112 k-points, 210 bands, k·p interpolation between the k-points, spin-polarised): 4.6 min on 16 vCPUs (Intel Xeon).", "r²SCAN+rVV10 single point with independent-particle optics (53 atoms, 112 k-points, 1 k-point for the optics, 67 empty bands, spin-polarised): 84 s on 16 vCPUs (AMD EPYC).", "Together these used 1.8 vCPU-hours."]}}